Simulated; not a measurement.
{"formula": "Ta6Cr5Fe", "space_group": "Immm", "property": "magnetic ground state among collinear orders", "method": {"name": "r²SCAN", "program": "dft", "known_error": "On metals of V to Ni other than oxides and halides in our tests, it told rightly whether a magnet has a net moment or is an antiferromagnet in 82 of 96, made strong magnets' net moments 14% too large on average, and gave moments to 13 of 22 that have no magnetic order. Its competing phases and elements may have used any of our builds. Put on one zero, their energies agreed within 0.13 meV per atom in nine of ten, but about one magnetic run in fifty ended in another state."}, "notes": ["The moments are spins alone, and a site's is that within a sphere whose radius is about 0.4 of its atom's shortest bond.", "A label such as Ta1 counts that element's sites, in the structure's order.", "The values with spin–orbit coupling rest on a further run, with no atom moved and the spins started along c. All the others leave it out.", "Moments that are too large can reverse the polarisation's sign, as they do in iron.", "r²SCAN puts the magnetic metals Cr, Fe and Co too low in energy beside many of their compounds, so one that has been made can seem unstable, most of all where that element is among its competing phases.", "In our tests r²SCAN made most magnetic metals' net moments too large, a few by over half. A weak moment can be several times too large, and even a large one may not be real."], "caution": "Some of these results are doubtful; see the notes after them.", "structure": {"cell": {"a": 4.373, "b": 6.173, "c": 13.038}, "sites": [["Ta", "4g", 0, 0.2512, 0], ["Ta", "8l", 0, 0.2496, 0.3336], ["Cr", "2b", 0, 0.5, 0.5], ["Cr", "4i", 0, 0, 0.1657], ["Cr", "4j", 0.5, 0, 0.3328], ["Fe", "2c", 0.5, 0.5, 0]], "relaxed_in": "r²SCAN", "starting_structure": "a guess, made by putting other elements into a known structure and scaling its cell"}, "values": {"magnetic_order": "ferrimagnetic", "kind_of_order_is_decided_in_this_method": true, "net_moment_μB_per_formula_unit": 3.05, "magnetisation_T": 0.2, "site_moments_μB": {"Ta1": -0.16, "Ta2": -0.18, "Cr1": 0.93, "Cr2": 1.07, "Cr3": 0.85, "Fe": -0.48}, "spin_polarisation_at_fermi_level_percent": -59, "with_spin_orbit": {"sizes_of_spin_moments_μB": {"Ta": 0.16, "Cr": {"from": 0.85, "to": 1.06}, "Fe": 0.49}, "net_spin_moment_μB_per_formula_unit": 3.13}, "without_it_on_the_same_k_points": {"sizes_of_spin_moments_μB": {"Ta": 0.17, "Cr": {"from": 0.82, "to": 1.04}, "Fe": 0.44}, "net_spin_moment_μB_per_formula_unit": 2.98}, "list_of_orders": [{"order": "the ground state's order (spins opposed in none of the Cr1–Cr2 pairs at 3.07 Å, all of the Cr1–Fe pairs at 3.09 Å, all of the Cr3–Fe pairs at 3.09 Å and none of the Fe–Fe pairs at 4.37 Å)", "energy_meV_per_magnetic_atom": 0}, {"order": "spins opposed in none of the Cr1–Cr2 pairs at 3.07 Å, all of the Cr1–Fe pairs at 3.09 Å and none of the Fe–Fe pairs at 4.37 Å (0.8 μB on only 3/5 of the Cr)", "energy_meV_per_magnetic_atom": 12.1}, {"order": "spins opposed in half of the Cr1–Cr2 pairs at 3.07 Å, none of the Cr1–Fe pairs at 3.09 Å, half of the Cr3–Fe pairs at 3.09 Å and all of the Fe–Fe pairs at 4.37 Å (0.4 to 0.7 μB on Cr and 0.9 μB on Fe)", "energy_meV_per_magnetic_atom": 16.2}]}, "ground_state": {"method": "r²SCAN", "program": "dft", "energy_above_hull_meV_per_atom": 72}, "notes_on_the_results": {"notes": ["By their coarse meshes of k-points, the list's energies can be several meV off.", "The polarisation is averaged over about 0.1 eV, and is negative since it favours the minority spin.", "This is the lowest state found from 48 collinear starts. The list's distances and energies, per Cr, are from rougher runs with fewer k-points, on the structure relaxed from parallel spins. Some spins of a parallel start turned over by themselves, so there is no relaxed parallel state to compare with. The list leaves out further states, from +19.7 up."]}}